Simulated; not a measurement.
{"subject": "Si₃Ge with Ga on 3.12% of the Ge sites (3.8×10²⁰ cm⁻³)", "series": ["Dopants on 3.12% of the Ge sites of Si₃Ge (3.8×10²⁰ cm⁻³)", "Ga on Ge in Si₃Ge"], "host": {"name": "Si₃Ge", "space_group": "P-4m2", "conventional_vectors_ang": {"a": [0.0, -3.886, 0.0], "b": [3.886, 0.0, 0.0], "c": [0.0, 0.0, 5.493]}, "about": "Its lattice was relaxed beforehand in our DFT code, with r²SCAN. It's an ordered model of an alloy whose real crystals are usually disordered.", "conduction_edge_at": "M", "valence_edge_at": "Γ"}, "cell": {"about": "One neutral dopant in a periodic cell with the undoped lattice, so the dopants form an ordered array, all of them substitutional, with no pairs, clusters or compensating defects. It doesn't show whether so much can be dissolved, or how much of it would be active in a real sample. In particular, one neutral dopant can't form a negative DX centre by taking another's electron.", "formula": "Ge31Si96Ga", "nearest_dopants_apart_ang": 15.5, "vectors_ang": [[7.771, 7.771, 10.985], [7.771, -7.771, -10.985], [-7.771, 7.771, -10.985]]}, "structure": {"method": "r²SCAN in VASP 6.6.1 (our patched build), on a k-mesh of 3×3×3, through Γ, with our own optimiser. PBEsol first relaxed 6 starts with no symmetry in a cell of 64 atoms: the dopant on its site, with its neighbours moved out or in, with a bond broken in either of two ways, and shaken. r²SCAN then relaxed the lowest few there, each with the symmetry that it nearly had, and the best once more with no symmetry and a bond stretched. The lowest, and up to three others that might be lower at this concentration, were then relaxed in this cell. A form with less symmetry is taken only if it's lower by about 0.03 eV. In r²SCAN, a dopant whose valence differs from the replaced atom's began with a moment, and unless one is given lost it, or was lower without it. A hybrid's own relaxation, which wasn't run, might trap a carrier that this leaves free.", "site": "Ge site, beside 4 Si", "point_group": "-42m", "keeps_the_site's_symmetry": true, "dopant's_move_ang": 0.0, "bonds_ang": ["Si 2.379", "Si 2.379", "Si 2.379", "Si 2.379"], "the_replaced_atom's_bonds_ang": ["Si 2.396", "Si 2.396", "Si 2.396", "Si 2.396"], "atoms_near_the_dopant_ang": ["Ga 0.000 0.000 0.000", "Si 0.000 1.926 1.397", "Si 1.926 0.000 -1.397", "Si -1.926 0.000 -1.397", "Si 0.000 -1.926 1.397", "Ge 0.000 3.878 0.015", "Ge 3.878 0.000 -0.016", "Ge 0.000 -3.878 0.015", "Ge -3.878 0.000 -0.015", "Si 1.930 1.951 2.744", "Si 1.951 1.930 -2.744", "Si -1.951 -1.930 -2.744", "Si -1.930 -1.951 2.744", "Si -1.951 1.930 -2.744", "Si 1.930 -1.951 2.744", "Si 1.951 -1.930 -2.744", "Si -1.930 1.951 2.744"]}, "lattice_strain": {"method": "r²SCAN in VASP 6.6.1 (our patched build): the doped cell's stress, less the undoped cell's and corrected for the plane waves' cutoff and the forces left on its atoms, over the host's stiffness. This is the strain that would free the cell, to first order, averaged over the dopant's orientations. It includes the free carriers' own effect. The bands below are at the undoped lattice, and the gap's further change is the undoped host's under this strain, in r²SCAN.", "known_error": "Against measured lattices, for 17 dopants in Si, Ge, diamond, GaAs, GaSb and two oxides, the median error in the strain over the dopants' density was 0.25 Å³, or 9%, with every sign right, which passed our check. In those oxides, Nb's in SrTiO₃ was 1% too large, and Sn's in In₂O₃ 37% too small. It has no layered host.", "mean_linear_strain_percent": 0.006, "by_axis_percent": {"across c": -0.012, "along c": 0.042}, "linear_strain_over_the_dopants'_density_ang3": 0.15, "gap's_further_change_eV": -0.003}, "bands": {"method": "Each method is a self-consistent run in VASP 6.6.1 (our patched build) on the structure above, with a Gaussian smearing of 0.08 eV and no spin–orbit coupling. Our own script unfolds its orbitals by projecting them on the host's Bloch states. A doped cell's band edge is where most of the weight of the host's edge state has gone, so the dopant's own states may lie in the gap beyond it. Where the dopant splits degenerate states, an edge or valley is the mean of those that fold onto one k-point of the cell. Changes are from the same cell with no dopant, and an edge's own shift is against the mean potential at the cores of the host's atoms beyond the dopant's neighbours. A share on an atom is that of the weight within all the atoms' spheres. Carriers count as free where over half of their orbital (or 35%, if that gives a whole number of them) lies on the host's few states nearest the edge, or nearly all on its nearest dozen, and the edge itself holds some. Two filled orbitals that share one such state evenly count as one. The plane waves reach 430 eV, with the PAW files Ga_d_GW, Ge_GW and Si_GW. The undoped host's Fermi surface for that many carriers comes from fine k-meshes of its primitive cell, in the same method, at 0 K, and gives the rigid bands' values. The unfolded band's shift and slope at 4 pairs of k-points then give the values with the dopant, and those with the same carriers in a uniform background in its place. Those points lie away from the array's Bragg planes, on HSE06's surface for the nearest of 0.5, 1, 2 or 3 carriers in the cell. An ordered array also slows an orbital just by mixing in the host's states that it folds nearby, as a random alloy wouldn't. So the slope is divided by that which the same mixture of up to 14 of the nearest would have in the rigid bands. The Fermi level and the edges keep the array's repulsion between those states, except among nearly level ones, whose mean is taken. The optical mass is ne²/ε₀ωp², with ωp unscreened, so a measured plasma edge lies lower by about √ε∞. It has no enhancement by phonons. None of these functionals has the carriers' dynamical screening, which narrows a real doped crystal's gap, and only the hybrid has part of their exchange. The array folds host states near the valence edge onto each other, and the dopant's self-consistent potential mixes them. The scattering potential is the root-mean-square matrix element between those that first become nearly level, about 0.25 eV from the edge and 0.49 Å⁻¹ apart, times the cell's volume. Where a second band is nearly level at the same wavevector, the mean includes the element with it too, which may be zero by symmetry. In the Born approximation the rate of scattering between them goes as its square. It isn't a mobility, and says nothing of scattering between other states. It's left out where the dopant mixes them strongly with further levels.", "known_error": "The masses missed our check against measured plasma energies: for 10 pairs of host and dopant, HSE06's median error was 32%, and the meta-GGAs' 19 to 34%. In HSE06, Mo in In₂O₃ got no mass, and counts as a miss. P in Ge was within 1%, Sn in In₂O₃ about 10% too light, C in GaAs 45% too heavy, and Nb in SrTiO₃ 65% too light. Two labs' masses for Al in ZnO themselves differ by a factor of 1.8. The rise of the absorption edge, or of the Fermi level over the valence edge, missed our check: for 10 donors in oxides and GaN, HSE06's was always above the measured one, by a median of 0.24 eV, or 82%, and the meta-GGAs' by 0.23 to 0.29 eV. It had the right order in 39 of the 41 pairs of one lab's samples that differ by over 0.05 eV. The gap's narrowing by carriers missed our check: for Si in β-Ga₂O₃ and Zn in GaAs, HSE06 gave only about 12% of that inferred from measurements, and the meta-GGAs about 5%. In our tests on F in ZnO and Al in Si, a cutoff of 620 eV with finer grids moved the meta-GGAs' change of gap, Fermi level and mass by at most 1%. For Al in 54 atoms of Si, a finer k-mesh moved HSE06's by 3%, 1% and under 1%. The array's shape matters. For 147 dopants in two shapes of cell, scaled to one concentration, r²SCAN's change of gap differed by a median of 0.012 eV (28% of it), and for one in ten by over 0.04 eV, or more than its own size. Between two shapes of cell, for 120 donors and acceptors in r²SCAN, the dopant's effect on the Fermi level differed by a median of 0.006 eV (2% of its depth), and for one in ten by over 0.04 eV (9%). Its effect on the mass differed by under 4% of the mass for nine in ten.", "r²SCAN, a meta-GGA": {"k_mesh": "4×4×4, shifted off Γ", "spin": "It was run without spin.", "outcome": "Each dopant gives 1 free hole to the host's valence band, or 3.8×10²⁰ cm⁻³.", "undoped_gap_eV": 0.553, "gap_change_eV": -0.036, "conduction_edge": {"shift_eV": 0.034, "weight_kept_percent": 99, "on_the_dopant_percent": 0.8}, "valence_edge": {"shift_eV": 0.07, "weight_kept_percent": 96, "on_the_dopant_percent": 3.2}, "next_valleys": [{"band": "conduction", "at": "0.33 of the way from Γ to Z", "from_the_edge_when_undoped_eV": 0.189, "change_eV": -0.006}], "free_holes": {"with_the_dopant": {"fermi_level_below_the_valence_edge_eV": 0.184, "fermi_level_below_the_conduction_edge_eV": 0.701, "optical_mass_in_electron_masses": 0.324, "unscreened_plasma_energy_eV": 1.27}, "undoped_in_a_uniform_background": {"gap_change_eV": 0.008, "fermi_level_below_the_valence_edge_eV": 0.187, "optical_mass_in_electron_masses": 0.319, "unscreened_plasma_energy_eV": 1.28}, "undoped_with_rigid_bands": {"fermi_level_below_the_valence_edge_eV": 0.187, "optical_mass_in_electron_masses": 0.318, "optical_mass_by_axis": {"across c": 0.319, "along c": 0.317}, "unscreened_plasma_energy_eV": 1.28, "states_at_the_fermi_level_per_eV_cm3": 3.4e+21}, "rigid_bands'_change_with_spin_orbit_coupling": {"fermi_level's_depth_eV": 0.036, "optical_mass_percent": 9}}, "band_at_the_fermi_surface": {"slope_over_the_undoped_band's": 0.98, "at_each_pair_of_k_points": [0.98, 0.99, 0.98, 0.98], "with_only_the_seven_nearest_put_down_to_the_array": 0.98, "with_the_array's_own_slowing": 0.95, "weight_kept_percent": 93, "on_the_dopant_percent": 3.6, "mostly_in_its_shell": "p", "on_the_replaced_atom_when_undoped_percent": 1.1}, "scattering_potential_for_holes_eV_ang3": 30.0}, "TASK, a meta-GGA made for band gaps": {"k_mesh": "4×4×4, shifted off Γ", "spin": "It was run without spin.", "outcome": "Each dopant gives 1 free hole to the host's valence band, or 3.8×10²⁰ cm⁻³.", "undoped_gap_eV": 0.756, "gap_change_eV": -0.039, "conduction_edge": {"shift_eV": 0.037, "weight_kept_percent": 99, "on_the_dopant_percent": 0.8}, "valence_edge": {"shift_eV": 0.077, "weight_kept_percent": 96, "on_the_dopant_percent": 3.1}, "next_valleys": [{"band": "conduction", "at": "0.33 of the way from Γ to Z", "from_the_edge_when_undoped_eV": 0.254, "change_eV": -0.007}], "free_holes": {"with_the_dopant": {"fermi_level_below_the_valence_edge_eV": 0.206, "fermi_level_below_the_conduction_edge_eV": 0.923, "optical_mass_in_electron_masses": 0.295, "unscreened_plasma_energy_eV": 1.33}, "undoped_in_a_uniform_background": {"gap_change_eV": 0.008, "fermi_level_below_the_valence_edge_eV": 0.209, "optical_mass_in_electron_masses": 0.29, "unscreened_plasma_energy_eV": 1.34}, "undoped_with_rigid_bands": {"fermi_level_below_the_valence_edge_eV": 0.209, "optical_mass_in_electron_masses": 0.29, "optical_mass_by_axis": {"across c": 0.291, "along c": 0.289}, "unscreened_plasma_energy_eV": 1.34, "states_at_the_fermi_level_per_eV_cm3": 3e+21}}, "band_at_the_fermi_surface": {"slope_over_the_undoped_band's": 0.98, "at_each_pair_of_k_points": [0.98, 0.99, 0.98, 0.98], "with_only_the_seven_nearest_put_down_to_the_array": 0.98, "with_the_array's_own_slowing": 0.95, "weight_kept_percent": 93, "on_the_dopant_percent": 3.5, "mostly_in_its_shell": "p", "on_the_replaced_atom_when_undoped_percent": 1.1}, "scattering_potential_for_holes_eV_ang3": 30.0}, "LAK, a meta-GGA made for gaps and bonding": {"k_mesh": "4×4×4, shifted off Γ", "spin": "It was run without spin.", "outcome": "Each dopant gives 1 free hole to the host's valence band, or 3.8×10²⁰ cm⁻³.", "undoped_gap_eV": 0.928, "gap_change_eV": -0.041, "conduction_edge": {"shift_eV": 0.035, "weight_kept_percent": 99, "on_the_dopant_percent": 0.7}, "valence_edge": {"shift_eV": 0.077, "weight_kept_percent": 95, "on_the_dopant_percent": 3.5}, "next_valleys": [{"band": "conduction", "at": "0.33 of the way from Γ to Z", "from_the_edge_when_undoped_eV": 0.156, "change_eV": -0.006}], "free_holes": {"with_the_dopant": {"fermi_level_below_the_valence_edge_eV": 0.178, "fermi_level_below_the_conduction_edge_eV": 1.065, "optical_mass_in_electron_masses": 0.343, "unscreened_plasma_energy_eV": 1.23}, "undoped_in_a_uniform_background": {"gap_change_eV": 0.007, "fermi_level_below_the_valence_edge_eV": 0.182, "optical_mass_in_electron_masses": 0.335, "unscreened_plasma_energy_eV": 1.25}, "undoped_with_rigid_bands": {"fermi_level_below_the_valence_edge_eV": 0.182, "optical_mass_in_electron_masses": 0.334, "optical_mass_by_axis": {"across c": 0.335, "along c": 0.333}, "unscreened_plasma_energy_eV": 1.25, "states_at_the_fermi_level_per_eV_cm3": 3.4e+21}}, "band_at_the_fermi_surface": {"slope_over_the_undoped_band's": 0.97, "at_each_pair_of_k_points": [0.97, 0.98, 0.97, 0.97], "with_only_the_seven_nearest_put_down_to_the_array": 0.97, "with_the_array's_own_slowing": 0.93, "weight_kept_percent": 91, "on_the_dopant_percent": 4.0, "mostly_in_its_shell": "p", "on_the_replaced_atom_when_undoped_percent": 1.1}, "scattering_potential_for_holes_eV_ang3": 28.0}, "no_result": {"HSE06": "It wasn't run in this cell."}, "agreement": "The methods agree on the number of free carriers. At the undoped lattice the gap narrows in r²SCAN, TASK and LAK. Against the rigid bands', the optical mass changes by no more than 8% in r²SCAN, TASK and LAK."}, "run_times": ["PBEsol relaxation of a doped cell in VASP, 6 runs (64 atoms): 235 to 477 s each on 8 vCPUs (AMD EPYC).", "r²SCAN relaxation of a doped cell in VASP, 3 runs (64 to 128 atoms): 430 to 2,053 s each on 32 vCPUs (AMD EPYC, Intel Xeon).", "r²SCAN bands of the doped cell in VASP (128 atoms): 2,869 s on 32 vCPUs (AMD EPYC).", "r²SCAN stress of the doped cell in VASP (128 atoms): 3,089 s on 32 vCPUs (Intel Xeon).", "r²SCAN stress of the undoped cell in VASP (128 atoms): 2,623 s on 32 vCPUs (AMD EPYC).", "r²SCAN bands of the undoped cell in VASP (128 atoms): 2,513 s on 32 vCPUs (Intel Xeon).", "r²SCAN bands of the undoped cell with carriers in a uniform background in VASP (128 atoms): 2,209 s on 32 vCPUs (AMD EPYC).", "TASK bands of the doped cell in VASP (128 atoms): 2,335 s on 32 vCPUs (Intel Xeon).", "TASK bands of the undoped cell in VASP (128 atoms): 1,999 s on 32 vCPUs (AMD EPYC).", "TASK bands of the undoped cell with carriers in a uniform background in VASP (128 atoms): 3,643 s on 32 vCPUs (AMD EPYC).", "LAK bands of the doped cell in VASP (128 atoms): 2,366 s on 32 vCPUs (AMD EPYC).", "LAK bands of the undoped cell in VASP (128 atoms): 3,319 s on 32 vCPUs (Intel Xeon).", "LAK bands of the undoped cell with carriers in a uniform background in VASP (128 atoms): 2,798 s on 32 vCPUs (Intel Xeon)."]}